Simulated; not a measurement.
{"material": "In₀.₃₁₂₅Al₀.₆₈₇₅N/Al₀.₈₁₂₅Ga₀.₁₈₇₅N on GaN(0001)", "family": "junctions of wurtzite nitrides and oxides", "design": {"substrate": "GaN", "face": "0001", "first": "In0.3125Al0.6875N", "second": "Al0.8125Ga0.1875N"}, "junction": "In₀.₃₁₂₅Al₀.₆₈₇₅N/Al₀.₈₁₂₅Ga₀.₁₈₇₅N on GaN(0001)", "substrate": "GaN", "face": "0001", "method": "VASP 6.6.1, with our DFT code for larger cells. Each layer is strained to the substrate's lattice and relaxed in r²SCAN+rVV10. Its band edges are HSE06's, plus the shift that spin–orbit coupling gives the valence edge in r²SCAN. A superlattice of the two, relaxed in r²SCAN, lines them up. An alloy's conduction edge is the centre of its lowest unfolded valley. For the first layer, our DFT code then relaxed the small cell and several random ones of 256 atoms in r²SCAN+rVV10, under the same strain, and calculated their levels in HSE06. The random cells' mean edges take the place of the small cell's. They are lined up with that cell by the mean potential at their atoms. The two programs' energies are matched at the small cell's highest filled and lowest empty levels, and our DFT code's unfolded weights are scaled to match VASP's in the small cell. The superlattice, the spin–orbit shift and the structures that are shown are the small cell's.", "check_against_measurements": {"summary": "Against ten measured wurtzite junctions, all with GaN or ZnO as one side, changes in the barrier for holes were worse than predicting none. That comes from ScAlN on GaN, which missed a second-hand value (Jin et al., 2020, as quoted by Lonergan et al., 2026) by 0.79 eV. Our DFT code gives the same barrier within 0.01, and the cause is unchecked. Scandium was left out of these rules after that was seen. The other nine missed by 0.07 on average, where their measured barriers average only 0.11 and none is over 0.25, so they miss the bar too. Of four barriers for electrons, two came out at about half the measured value, and one at over twice it. Larger barriers are unchecked, and the gaps weren't scored.", "properties": {"barrier for electrons": {"bar": "missed, with only four measured junctions against the six needed, which were 0.18 eV off on barriers that average 0.33", "least_change_taken_as_resolved": "0.35 eV"}, "barrier for holes": {"bar": "missed, with an error in a change of 0.25 eV, or 0.09 without one junction with scandium, where predicting no change has 0.17 and the bar is half of that", "least_change_taken_as_resolved": "0.35 eV"}}, "failed": {"barrier for holes, counting one junction with scandium, which was then left out of the family": "an error in a change of 0.25 eV, against a bar of 0.09 and 0.17 for predicting no change"}}, "limits": "The atoms are at rest and the interfaces abrupt. Each layer is taken as coherent and uniform, whether or not it could be grown so. This method's gaps are mostly too small, by up to about 0.3 eV in cubic III–V compounds, 0.5 in cubic II–VI ones and 0.9 in ZnO, so it can close a narrow gap that is really open. On this polar face the layers' polarisation gives them fields. The barriers are the steps at the interfaces, without those. In the first layer, the small cell lines indium up in a chain, which tends to lift and split its top valence levels. That is why the edges are from larger cells. The splitting and the structures that are shown, the superlattice's too, have the chain, and aren't the random alloy's. The random cells' standard errors are only from the scatter between them, and their edges aren't known to have converged with their size. In the first layer, the highest level of some random cells is a tail state with little of Γ's weight, and their band itself lies lower. The alloy of the second layer has only its small cell. An alloy's small cell can split its top valence bands without any strain, which lifts its valence edge. The small cell also mixes the valleys, so the conduction edge can lie 0.3 eV or more above the cell's lowest level, and is then uncertain by about 0.1. The line-up is the mean over two cuts of the alloy's cell, of which the first is shown. The check against measurements was made without the larger cells, so it doesn't test that step.", "definition": "A barrier is the step in energy that a carrier meets in passing from the first layer into the second, as the mean of the superlattice's two interfaces. For electrons it is the second layer's conduction edge less the first's, and for holes the first layer's valence edge less the second's.", "barriers_eV": {"HSE06": {"electrons": 1.255, "holes": 0.213}, "HSE06 with spin–orbit coupling": {"electrons": 1.255, "holes": 0.211}}, "alignment_as_calculated": "of type I, with both carriers in the first layer, though its smaller barrier is near enough to zero for the method's error to change the type", "fields_along_0001_in_the_superlattices_layers_MV_per_cm": [-4.7, 6.0], "first_layer": {"material": "In0.3125Al0.6875N", "cell": "one special quasirandom structure of 32 atoms, and 12 random cells of 256 for its edges", "unstrained_a_by_Vegards_law_A": 3.24, "mean_strain_in_plane_percent": -1.79, "strain_along_growth_axis_percent": 1.56, "mean_tensile_stress_in_plane_GPa": -6.6, "mean_bond_lengths_A": {"Al–N": 1.904, "In–N": 2.098}, "band_gap_eV": {"HSE06": 3.202, "HSE06 with spin–orbit coupling": 3.204}, "standard_errors_of_the_random_cells_mean_eV": {"valence_edge": 0.03, "conduction_edge": 0.014, "gap": 0.041}, "small_cells_HSE06_valleys_above_its_own_conduction_edge_eV": {"Γ": [0.0], "U": [1.99, 1.97, 1.98], "K": [2.48], "M": [2.93, 2.83, 2.87]}, "small_cells_r2SCAN_splitting_of_top_two_valence_bands_by_strain_and_its_low_symmetry_eV": 0.048, "small_cells_own_highest_level_above_the_valence_edge_eV": 0.285, "structure_before_relaxing": {"cell_A": [[6.364, 0.0, 0.0], [-3.182, 5.511, 0.0], [0.0, 0.0, 10.517]], "symbols": ["In", "N", "Al", "N", "In", "N", "Al", "N", "In", "N", "Al", "N", "Al", "N", "Al", "N", "Al", "N", "In", "N", "Al", "N", "Al", "N", "In", "N", "Al", "N", "Al", "N", "Al", "N"], "positions_A": [[0.0, 1.837, 1.315], [0.0, 1.837, 3.287], [1.591, 0.919, 3.944], [1.591, 0.919, 0.657], [0.0, 1.837, 6.573], [0.0, 1.837, 8.545], [1.591, 0.919, 9.203], [1.591, 0.919, 5.916], [-1.591, 4.593, 1.315], [-1.591, 4.593, 3.287], [0.0, 3.674, 3.944], [0.0, 3.674, 0.657], [-1.591, 4.593, 6.573], [-1.591, 4.593, 8.545], [0.0, 3.674, 9.203], [0.0, 3.674, 5.916], [3.182, 1.837, 1.315], [3.182, 1.837, 3.287], [4.773, 0.919, 3.944], [4.773, 0.919, 0.657], [3.182, 1.837, 6.573], [3.182, 1.837, 8.545], [4.773, 0.919, 9.203], [4.773, 0.919, 5.916], [1.591, 4.593, 1.315], [1.591, 4.593, 3.287], [3.182, 3.674, 3.944], [3.182, 3.674, 0.657], [1.591, 4.593, 6.573], [1.591, 4.593, 8.545], [3.182, 3.674, 9.203], [3.182, 3.674, 5.916]]}, "structure_after_relaxing": {"cell_A": [[6.364, 0.0, 0.0], [-3.182, 5.511, 0.0], [0.0, 0.0, 10.566]], "symbols": ["In", "N", "Al", "N", "In", "N", "Al", "N", "In", "N", "Al", "N", "Al", "N", "Al", "N", "Al", "N", "In", "N", "Al", "N", "Al", "N", "In", "N", "Al", "N", "Al", "N", "Al", "N"], "positions_A": [[0.009, 1.85, 1.301], [0.125, 1.922, 3.47], [1.629, 0.939, 4.003], [1.72, 0.966, 0.509], [0.05, 1.833, 6.659], [-0.001, 1.821, 8.774], [1.614, 0.907, 9.206], [1.754, 0.856, 5.891], [-1.614, 4.586, 1.371], [-1.599, 4.587, 3.526], [0.012, 3.693, 4.078], [-0.025, 3.708, 0.419], [-1.575, 4.604, 6.581], [-1.602, 4.602, 8.51], [-0.013, 3.692, 9.158], [0.016, 3.816, 5.956], [3.161, 1.853, 1.224], [3.048, 1.931, 3.179], [4.719, 0.939, 4.03], [4.633, 0.986, 0.528], [3.177, 1.831, 6.654], [3.162, 1.834, 8.541], [4.733, 0.914, 9.197], [4.655, 0.846, 6.135], [1.605, 4.571, 1.31], [1.595, 4.445, 3.44], [3.168, 3.646, 4.045], [3.195, 3.531, 0.451], [1.594, 4.579, 6.652], [1.594, 4.582, 8.562], [3.185, 3.658, 9.139], [3.186, 3.655, 5.988]]}}, "second_layer": {"material": "Al0.8125Ga0.1875N", "cell": "one special quasirandom structure of 32 atoms", "unstrained_a_by_Vegards_law_A": 3.117, "mean_strain_in_plane_percent": 2.09, "strain_along_growth_axis_percent": -1.05, "mean_tensile_stress_in_plane_GPa": 9.5, "mean_bond_lengths_A": {"Al–N": 1.911, "Ga–N": 1.961}, "band_gap_eV": {"HSE06": 4.669, "HSE06 with spin–orbit coupling": 4.669}, "HSE06_valleys_above_conduction_edge_eV": {"Γ": [0.0], "U": [1.28, 1.28, 1.28], "K": [1.68], "M": [1.86, 1.84, 1.84]}, "r2SCAN_splitting_of_top_two_valence_bands_by_strain_and_the_cells_low_symmetry_eV": 0.311, "structure_before_relaxing": {"cell_A": [[6.364, 0.0, 0.0], [-3.182, 5.511, 0.0], [0.0, 0.0, 9.897]], "symbols": ["Al", "N", "Al", "N", "Al", "N", "Al", "N", "Al", "N", "Al", "N", "Al", "N", "Ga", "N", "Ga", "N", "Al", "N", "Al", "N", "Al", "N", "Ga", "N", "Al", "N", "Al", "N", "Al", "N"], "positions_A": [[0.0, 1.837, 1.237], [0.0, 1.837, 3.093], [1.591, 0.919, 3.711], [1.591, 0.919, 0.619], [0.0, 1.837, 6.185], [0.0, 1.837, 8.041], [1.591, 0.919, 8.66], [1.591, 0.919, 5.567], [-1.591, 4.593, 1.237], [-1.591, 4.593, 3.093], [0.0, 3.674, 3.711], [0.0, 3.674, 0.619], [-1.591, 4.593, 6.185], [-1.591, 4.593, 8.041], [0.0, 3.674, 8.66], [0.0, 3.674, 5.567], [3.182, 1.837, 1.237], [3.182, 1.837, 3.093], [4.773, 0.919, 3.711], [4.773, 0.919, 0.619], [3.182, 1.837, 6.185], [3.182, 1.837, 8.041], [4.773, 0.919, 8.66], [4.773, 0.919, 5.567], [1.591, 4.593, 1.237], [1.591, 4.593, 3.093], [3.182, 3.674, 3.711], [3.182, 3.674, 0.619], [1.591, 4.593, 6.185], [1.591, 4.593, 8.041], [3.182, 3.674, 8.66], [3.182, 3.674, 5.567]]}, "structure_after_relaxing": {"cell_A": [[6.364, 0.0, 0.0], [-3.182, 5.511, 0.0], [0.0, 0.0, 9.915]], "symbols": ["Al", "N", "Al", "N", "Al", "N", "Al", "N", "Al", "N", "Al", "N", "Al", "N", "Ga", "N", "Ga", "N", "Al", "N", "Al", "N", "Al", "N", "Ga", "N", "Al", "N", "Al", "N", "Al", "N"], "positions_A": [[0.001, 1.831, 1.225], [-0.001, 1.833, 3.133], [1.588, 0.917, 3.703], [1.556, 0.898, 0.632], [0.002, 1.836, 6.159], [0.003, 1.798, 8.053], [1.588, 0.917, 8.637], [1.591, 0.918, 5.602], [-1.595, 4.597, 1.225], [-1.595, 4.594, 3.133], [-0.005, 3.671, 3.698], [-0.034, 3.655, 0.688], [-1.592, 4.595, 6.159], [-1.624, 4.615, 8.053], [-0.003, 3.673, 8.639], [-0.003, 3.672, 5.603], [3.183, 1.838, 1.214], [3.183, 1.838, 3.181], [4.776, 0.922, 3.715], [4.809, 0.94, 0.608], [3.18, 1.836, 6.167], [3.178, 1.835, 8.076], [4.775, 0.92, 8.623], [4.773, 0.922, 5.612], [1.598, 4.597, 1.225], [1.594, 4.595, 3.19], [3.187, 3.675, 3.715], [3.218, 3.695, 0.608], [1.591, 4.593, 6.155], [1.622, 4.611, 8.055], [3.184, 3.675, 8.623], [3.185, 3.672, 5.612]]}}, "superlattice_before_relaxing": {"cell_A": [[6.364, 0.0, 0.0], [-3.182, 5.511, 0.0], [0.0, 0.0, 30.721]], "symbols": ["In", "N", "Al", "N", "In", "N", "Al", "N", "In", "N", "Al", "N", "Al", "N", "Al", "N", "Al", "N", "In", "N", "Al", "N", "Al", "N", "In", "N", "Al", "N", "Al", "N", "Al", "N", "In", "N", "Al", "N", "In", "N", "Al", "N", "Al", "N", "In", "N", "In", "N", "Al", "N", "Al", "N", "Al", "N", "Al", "N", "Al", "N", "Al", "N", "Al", "N", "Al", "N", "Ga", "N", "Ga", "N", "Al", "N", "Al", "N", "Al", "N", "Ga", "N", "Al", "N", "Al", "N", "Al", "N", "Al", "N", "Al", "N", "Al", "N", "Al", "N", "Ga", "N", "Al", "N", "Ga", "N", "Al", "N"], "positions_A": [[0.009, 1.85, 1.301], [0.125, 1.922, 3.47], [1.629, 0.939, 4.003], [1.72, 0.966, 0.509], [0.05, 1.833, 6.659], [-0.001, 1.821, 8.774], [1.614, 0.907, 9.206], [1.754, 0.856, 5.891], [-1.614, 4.586, 1.371], [-1.599, 4.587, 3.526], [0.012, 3.693, 4.078], [-0.025, 3.708, 0.419], [-1.575, 4.604, 6.581], [-1.602, 4.602, 8.51], [-0.013, 3.692, 9.158], [0.016, 3.816, 5.956], [3.161, 1.853, 1.224], [3.048, 1.931, 3.179], [4.719, 0.939, 4.03], [4.633, 0.986, 0.528], [3.177, 1.831, 6.654], [3.162, 1.834, 8.541], [4.733, 0.914, 9.197], [4.655, 0.846, 6.135], [1.605, 4.571, 1.31], [1.595, 4.445, 3.44], [3.168, 3.646, 4.045], [3.195, 3.531, 0.451], [1.594, 4.579, 6.652], [1.594, 4.582, 8.562], [3.185, 3.658, 9.139], [3.186, 3.655, 5.988], [0.009, 1.85, 11.867], [0.125, 1.922, 14.036], [1.629, 0.939, 14.569], [1.72, 0.966, 11.075], [-1.614, 4.586, 11.937], [-1.599, 4.587, 14.092], [0.012, 3.693, 14.644], [-0.025, 3.708, 10.985], [3.161, 1.853, 11.79], [3.048, 1.931, 13.745], [4.719, 0.939, 14.596], [4.633, 0.986, 11.094], [1.605, 4.571, 11.876], [1.595, 4.445, 14.006], [3.168, 3.646, 14.611], [3.195, 3.531, 11.017], [0.001, 1.831, 17.073], [-0.001, 1.833, 18.982], [1.588, 0.917, 19.552], [1.556, 0.898, 16.48], [0.002, 1.836, 22.008], [0.003, 1.798, 23.902], [1.588, 0.917, 24.485], [1.591, 0.918, 21.45], [-1.595, 4.597, 17.073], [-1.595, 4.594, 18.982], [-0.005, 3.671, 19.546], [-0.034, 3.655, 16.537], [-1.592, 4.595, 22.008], [-1.624, 4.615, 23.902], [-0.003, 3.673, 24.488], [-0.003, 3.672, 21.451], [3.183, 1.838, 17.062], [3.183, 1.838, 19.029], [4.776, 0.922, 19.563], [4.809, 0.94, 16.457], [3.18, 1.836, 22.016], [3.178, 1.835, 23.925], [4.775, 0.92, 24.471], [4.773, 0.922, 21.46], [1.598, 4.597, 17.074], [1.594, 4.595, 19.039], [3.187, 3.675, 19.563], [3.218, 3.695, 16.457], [1.591, 4.593, 22.004], [1.622, 4.611, 23.904], [3.184, 3.675, 24.471], [3.185, 3.672, 21.46], [0.001, 1.831, 26.988], [-0.001, 1.833, 28.897], [1.588, 0.917, 29.466], [1.556, 0.898, 26.395], [-1.595, 4.597, 26.988], [-1.595, 4.594, 28.897], [-0.005, 3.671, 29.461], [-0.034, 3.655, 26.452], [3.183, 1.838, 26.977], [3.183, 1.838, 28.944], [4.776, 0.922, 29.478], [4.809, 0.94, 26.371], [1.598, 4.597, 26.988], [1.594, 4.595, 28.954], [3.187, 3.675, 29.478], [3.218, 3.695, 26.371]]}, "superlattice_after_relaxing": {"cell_A": [[6.364, 0.0, 0.0], [-3.182, 5.511, 0.0], [0.0, 0.0, 30.721]], "symbols": ["In", "N", "Al", "N", "In", "N", "Al", "N", "In", "N", "Al", "N", "Al", "N", "Al", "N", "Al", "N", "In", "N", "Al", "N", "Al", "N", "In", "N", "Al", "N", "Al", "N", "Al", "N", "In", "N", "Al", "N", "In", "N", "Al", "N", "Al", "N", "In", "N", "In", "N", "Al", "N", "Al", "N", "Al", "N", "Al", "N", "Al", "N", "Al", "N", "Al", "N", "Al", "N", "Ga", "N", "Ga", "N", "Al", "N", "Al", "N", "Al", "N", "Ga", "N", "Al", "N", "Al", "N", "Al", "N", "Al", "N", "Al", "N", "Al", "N", "Al", "N", "Ga", "N", "Al", "N", "Ga", "N", "Al", "N"], "positions_A": [[0.017, 1.844, 1.405], [0.121, 1.916, 3.562], [1.628, 0.929, 4.054], [1.71, 0.978, 0.577], [0.047, 1.831, 6.665], [-0.005, 1.821, 8.784], [1.613, 0.908, 9.194], [1.755, 0.852, 5.937], [-1.601, 4.59, 1.417], [-1.601, 4.582, 3.58], [0.006, 3.694, 4.127], [-0.026, 3.671, 0.486], [-1.58, 4.601, 6.602], [-1.608, 4.602, 8.524], [-0.017, 3.694, 9.143], [0.012, 3.819, 6.001], [3.157, 1.85, 1.294], [3.038, 1.923, 3.244], [4.708, 0.929, 4.065], [4.647, 0.999, 0.626], [3.176, 1.833, 6.673], [3.159, 1.839, 8.555], [4.728, 0.914, 9.185], [4.651, 0.844, 6.173], [1.591, 4.57, 1.357], [1.587, 4.437, 3.493], [3.163, 3.643, 4.08], [3.195, 3.53, 0.568], [1.594, 4.578, 6.67], [1.594, 4.583, 8.577], [3.182, 3.659, 9.14], [3.183, 3.653, 6.021], [0.006, 1.851, 11.798], [0.122, 1.926, 13.951], [1.598, 0.954, 14.53], [1.725, 0.967, 11.057], [-1.612, 4.595, 11.91], [-1.593, 4.6, 14.066], [0.002, 3.669, 14.592], [-0.028, 3.719, 10.967], [3.155, 1.854, 11.771], [3.037, 1.928, 13.728], [4.733, 0.956, 14.533], [4.621, 0.986, 11.083], [1.596, 4.576, 11.853], [1.58, 4.452, 13.99], [3.168, 3.654, 14.535], [3.191, 3.535, 11.021], [0.027, 1.845, 17.105], [0.024, 1.844, 18.991], [1.592, 0.913, 19.57], [1.572, 0.912, 16.445], [0.004, 1.836, 21.999], [0.005, 1.8, 23.874], [1.591, 0.919, 24.46], [1.595, 0.913, 21.444], [-1.589, 4.595, 17.048], [-1.589, 4.596, 18.954], [-0.001, 3.675, 19.56], [-0.03, 3.649, 16.485], [-1.586, 4.595, 22.013], [-1.618, 4.614, 23.884], [0.003, 3.672, 24.481], [-0.002, 3.676, 21.442], [3.168, 1.845, 17.13], [3.178, 1.845, 19.06], [4.789, 0.922, 19.551], [4.81, 0.94, 16.647], [3.188, 1.835, 22.004], [3.183, 1.835, 23.893], [4.779, 0.92, 24.448], [4.78, 0.921, 21.436], [1.601, 4.566, 17.101], [1.601, 4.581, 19.044], [3.196, 3.68, 19.58], [3.221, 3.672, 16.431], [1.595, 4.596, 21.997], [1.624, 4.611, 23.878], [3.186, 3.675, 24.45], [3.193, 3.677, 21.454], [0.001, 1.822, 26.959], [-0.004, 1.819, 28.852], [1.599, 0.92, 29.422], [1.555, 0.899, 26.348], [-1.601, 4.602, 26.951], [-1.607, 4.602, 28.838], [-0.013, 3.671, 29.374], [-0.031, 3.654, 26.429], [3.185, 1.836, 26.932], [3.182, 1.834, 28.867], [4.76, 0.935, 29.454], [4.812, 0.94, 26.326], [1.606, 4.605, 26.966], [1.602, 4.604, 28.914], [3.191, 3.66, 29.425], [3.217, 3.696, 26.329]]}, "run_times": ["r²SCAN+rVV10 relaxation of the 32-atom cell in our DFT code (32 atoms): 37 s on 16 vCPUs (Intel Xeon).", "HSE06 levels of the 32-atom cell in our DFT code (32 atoms): 17 s on 16 vCPUs (AMD EPYC).", "r²SCAN+rVV10 relaxation of a random cell of 256 atoms in our DFT code, 12 runs (256 atoms): 102 to 631 s each on 32 vCPUs (AMD EPYC, Intel Xeon).", "HSE06 levels of a random cell of 256 atoms in our DFT code, 6 runs (256 atoms): 110 to 306 s each on 32 vCPUs (AMD EPYC, Intel Xeon).", "HSE06 levels of a random cell of 256 atoms in our DFT code, 6 runs (256 atoms): 15 to 17 s each on one H100."]}